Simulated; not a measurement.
{"formula": "FePd2Te6", "space_group": "C2/m", "property": "Bader charges", "method": {"name": "r²SCAN+rVV10, with Bader's analysis of the density", "program": "our DFT code", "known_error": "In our tests on over 100 crystals, our DFT code's and VASP's mean charges of an element differed by 0.01 e in the median, and by about 0.3 e at most, in perchlorates, where our DFT code's match a calculation with all the electrons."}, "notes": ["Sites are numbered by element in the order of the structure's list, and are given only where an element's atoms differ by 0.05 e or more.", "A Bader charge is not an oxidation state: in a salt it's usually smaller, and in an alloy it also counts how the atoms share the space.", "Our own script averages the atoms' charges, and gives any maximum of the density on a bond between two like atoms of a non-metal or metalloid to those atoms.", "Electrons between the atoms, as in an electride, count as an atom's unless the density has a maximum there.", "The values leave out spin–orbit coupling.", "The remaining notes are on the crystal's structure and ground state.", "r²SCAN+rVV10 can give a metal moments that are too large, or that the real one lacks, and can choose the wrong order."], "structure": {"cell": {"a": 12.72, "b": 4.001, "c": 8.708, "beta": 94.35}, "sites": [["Fe", "2a", 0, 0, 0], ["Pd", "4i", 0.3343, 0, 0.668], ["Te", "4i", 0.1353, 0, 0.5324], ["Te", "4i", 0.195, 0, 0.1304], ["Te", "4i", 0.4673, 0, 0.1942]], "relaxed_in": "r²SCAN+rVV10", "starting_structure": "a calculated one from the Alexandria database"}, "values": {"mean_charges_e": {"Fe": 0.55, "Pd": -0.16, "Te": -0.04}, "charges_of_unlike_sites_e": {"Te1": 0.09, "Te2": -0.05, "Te3": -0.15}, "mean_basin_volumes_Å3": {"Fe": 12.7, "Pd": 18.1, "Te": 28.7}}, "ground_state": {"method": "r²SCAN+rVV10", "program": "our DFT code", "energy_above_hull_meV_per_atom": 30, "magnetic_order": "antiferromagnetic"}, "run_times": {"this_property": ["Our DFT code, r²SCAN+rVV10 single point with Bader charges (18 atoms, 240 k-points, spin-polarised): 5.5 min on 16 vCPUs (AMD EPYC)."]}}